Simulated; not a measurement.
{"series": "W on In's site in different crystals, at a charge of +1, as a scatterer of heat", "what_changes": "the host, in order of its own conductivity", "about": "These values are gathered from the members' own records, and the series may have further members that aren't given here. A pair of members is compared in the methods that have both. The methods disagree on it if two put it in opposite orders, each by more than any stated margin, and it's otherwise too close to tell if one is within that margin. Signs are counted likewise. A percentage is null where the mean size is within the margin. Agreement between methods doesn't show that they're right.", "quantities": [{"quantity": "the thermal resistivity that 1e20 defects per cm³ add at 300 K, in m K/kW", "methods_and_checks": ["Each value is from VASP's force constants in that method, our T-matrix for one defect, and phono3py's Boltzmann equation, with our own sum over the three lowest branches. HSE06 and PBEsol take part of their force constants from r²SCAN, so the three aren't independent. Scattering by free carriers is left out, and for dopants that give them the measured added resistivity is typically four times r²SCAN's. For other impurities r²SCAN's is typically off by a factor of 1.6, either way. Both missed our pass mark of 1.5. Defects nearly always lower the conductivity, so the tally of signs says little here."], "members": [{"member": "InAs", "r²SCAN": 12.7, "HSE06": 11.3, "PBEsol": 19.2}, {"member": "InP", "r²SCAN": 12.6, "HSE06": 11.5, "PBEsol": 16.4}], "agreement": {"all methods": {"on_each_member's_sign": {"agree": 2, "disagree": 0}, "on_each_pair's_order": {"agree": 0, "disagree": 1}}, "HSE06 against r²SCAN": {"on_each_member's_sign": {"agree": 2, "disagree": 0}, "on_each_pair's_order": {"agree": 0, "disagree": 1}, "mean_difference": -1.25, "mean_absolute_difference_as_percent_of_the_mean_size": 9.9, "mean_absolute_difference_in_changes_between_members_as_percent_of_their_mean_size": 300.0}, "PBEsol against r²SCAN": {"on_each_member's_sign": {"agree": 2, "disagree": 0}, "on_each_pair's_order": {"agree": 1, "disagree": 0}, "mean_difference": 5.15, "mean_absolute_difference_as_percent_of_the_mean_size": 40.7, "mean_absolute_difference_in_changes_between_members_as_percent_of_their_mean_size": 2700.0}}}, {"quantity": "the fall in the conductivity, as a mean over directions, at 300 K with 1e20 defects per cm³, in per cent", "methods_and_checks": ["Each value is from VASP's force constants in that method, our T-matrix for one defect, and phono3py's Boltzmann equation, with our own sum over the three lowest branches. HSE06 and PBEsol take part of their force constants from r²SCAN, so the three aren't independent. Scattering by free carriers is left out, and for dopants that give them the measured added resistivity is typically four times r²SCAN's. For other impurities r²SCAN's is typically off by a factor of 1.6, either way. Both missed our pass mark of 1.5. Defects nearly always lower the conductivity, so the tally of signs says little here."], "members": [{"member": "InAs", "r²SCAN": 24.4, "HSE06": 24.3, "PBEsol": 29.3}, {"member": "InP", "r²SCAN": 44.4, "HSE06": 44.6, "PBEsol": 46.2}], "agreement": {"margin": 1.0, "all methods": {"on_each_member's_sign": {"agree": 2, "disagree": 0}, "on_each_pair's_order": {"agree": 1, "disagree": 0}}, "HSE06 against r²SCAN": {"on_each_member's_sign": {"agree": 2, "disagree": 0}, "on_each_pair's_order": {"agree": 1, "disagree": 0}, "mean_difference": 0.05, "mean_absolute_difference_as_percent_of_the_mean_size": 0.4, "mean_absolute_difference_in_changes_between_members_as_percent_of_their_mean_size": 1.5}, "PBEsol against r²SCAN": {"on_each_member's_sign": {"agree": 2, "disagree": 0}, "on_each_pair's_order": {"agree": 1, "disagree": 0}, "mean_difference": 3.35, "mean_absolute_difference_as_percent_of_the_mean_size": 9.7, "mean_absolute_difference_in_changes_between_members_as_percent_of_their_mean_size": 15.5}}}, {"quantity": "the guest's mean stiffness against being moved alone, as a change in per cent from that of the atom that it replaces", "methods_and_checks": ["Each value is from VASP's force constants in that method, our T-matrix for one defect, and phono3py's Boltzmann equation, with our own sum over the three lowest branches. HSE06 and PBEsol take part of their force constants from r²SCAN, so the three aren't independent. Scattering by free carriers is left out, and for dopants that give them the measured added resistivity is typically four times r²SCAN's. For other impurities r²SCAN's is typically off by a factor of 1.6, either way. Both missed our pass mark of 1.5."], "members": [{"member": "InAs", "r²SCAN": 93.0, "HSE06": 86.0, "PBEsol": 110.0}, {"member": "InP", "r²SCAN": 97.0, "HSE06": 92.0, "PBEsol": 113.0}], "agreement": {"margin": 2.0, "all methods": {"on_each_member's_sign": {"agree": 2, "disagree": 0}, "on_each_pair's_order": {"agree": 1, "disagree": 0}}, "HSE06 against r²SCAN": {"on_each_member's_sign": {"agree": 2, "disagree": 0}, "on_each_pair's_order": {"agree": 1, "disagree": 0}, "mean_difference": -6.0, "mean_absolute_difference_as_percent_of_the_mean_size": 6.3, "mean_absolute_difference_in_changes_between_members_as_percent_of_their_mean_size": 50.0}, "PBEsol against r²SCAN": {"on_each_member's_sign": {"agree": 2, "disagree": 0}, "on_each_pair's_order": {"agree": 1, "disagree": 0}, "mean_difference": 16.5, "mean_absolute_difference_as_percent_of_the_mean_size": 17.4, "mean_absolute_difference_in_changes_between_members_as_percent_of_their_mean_size": 25.0}}}]}